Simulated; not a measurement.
{"formula": "Cu2MgSiS4", "space_group": "Pmn2_1", "property": "point defect", "of": {"defect": "N on S's site", "site": ["S", "2a", 0, 0.6953, 0.3389]}, "method": {"name": "HSE06 supercell at one k-point, with the atoms held where r²SCAN left them after a search in PBEsol, and corrected for its size", "program": "VASP 6.6.1, with our DFT code for the band gap and the permittivities, and pydefect 0.10.1 for the correction", "known_error": "Only two deep acceptors' levels were checked, which were 0.06 and 0.13 eV deeper than measured; it binds localised holes less deeply than our study in r²SCAN, by up to 2 eV in the widest gaps."}, "notes": ["Only the nearest neighbours are listed, so longer bonds may be left out.", "The remaining notes are on the crystal's structure and ground state.", "r²SCAN puts Cu's and Ag's filled d levels too high, so such a compound's gap is typically 0.6 to 1.1 eV too narrow, and can close."], "caution": "Some of these results are doubtful; see the notes after them.", "structure": {"cell": {"a": 7.543, "b": 6.406, "c": 6.17}, "sites": [["Cu", "4b", 0.2479, 0.1766, 0], ["Mg", "2a", 0, 0.3439, 0.4897], ["Si", "2a", 0, 0.678, 0.9919], ["S", "2a", 0, 0.3587, 0.889], ["S", "2a", 0, 0.6953, 0.3389], ["S", "4b", 0.2284, 0.8379, 0.8691]], "relaxed_in": "r²SCAN", "starting_structure": "a measured one from the Crystallography Open Database"}, "values": {"host_band_gap_eV": 3.06, "stable_charges": [0, -1], "further_charges_may_be_stable": true, "transition_levels": [{"charges": "0/-1", "above_valence_band_eV": 0.66, "below_conduction_band_eV": 2.4}]}, "ground_state": {"method": "r²SCAN", "program": "our DFT code", "energy_above_hull_meV_per_atom": 2, "magnetic_order": "none"}, "notes_on_the_results": {"notes": ["Charges from +1 to −1 were calculated, in a supercell of 64 atoms whose images lie 11.7 Å apart. There, at one mean-value k-point, away from Γ, VASP relaxed ten defect structures with PBEsol, and then, with r²SCAN, the best at each charge that the defect held. A relaxation stops, often at its first step in the second functional, once it is predicted to gain under 4 meV more in the first or 8 meV in the second, and that gain is counted. One that runs out of steps may have up to 50 meV left. The size correction (after Kumagai and Oba) uses a static permittivity of 7.8 to 8.3 by axis. Of three sites it is on the one that is lowest at a charge of −1, by 0.03 and 0.06 eV in PBEsol. Its other charges were started only there, and on another site its levels may differ.", "VASP then ran HSE06 on two of the defect's structures and on the perfect cell, with the atoms held. Those are the states that were stable in r²SCAN or might become so, and the hybrid hasn't tested any other charge. The valence-band top is the perfect cell's highest level, moved by r²SCAN's step from its k-point to the true top, and the gap of 3.1 eV is HSE06's by our DFT code.", "As the Fermi level rises through the gap, the defect's charge goes from 0 to −1. (0/−1) lies 0.66 eV above the valence-band top and 2.40 eV below the conduction-band bottom. No positive state was found to be stable in the gap (but no starting structure put a second hole into the first one's distortion).", "Counting from the valence-band top, the study from r²SCAN's energies, in the same gap, has (0/−1) at 0.77 eV. That study's energy at a charge of 0 isn't plain r²SCAN's, whose self-interaction tends to spread a carrier. The trapped hole's energy is taken from its orbital, as calculated in the same structure without that carrier.", "At a charge of −1, it has 1 Si at 1.67 Å, 2 Cu at 1.99 Å and 1 Mg at 2.02 Å, where S had 1 Si at 2.14 Å, 2 Cu at 2.30 Å and 1 Mg at 2.44 Å. At a charge of 0, with one unpaired electron and 77% of the atoms' spin on two Cu and one N, it has 1 Si at 1.71 Å, 2 Cu at 1.95 Å and 1 Mg at 2.07 Å, where S had 1 Si at 2.14 Å, 2 Cu at 2.30 Å and 1 Mg at 2.44 Å, and lies 0.3 Å off the site.", "With self-interaction taken out, the study in r²SCAN traps a hole 0.77 eV from the valence-band top, at a charge of 0. Methods can differ by half an eV or more on such a carrier, even on one structure.", "HSE06 often makes so wide a gap too narrow, by a few tenths of an eV or, in the widest, by over 2 eV, so levels may lie further from one edge or both than is given, and one just inside the true gap may be missed."]}, "run_times": {"this_property": ["Our DFT code, r²SCAN single point (16 atoms, 36 k-points): 9 s on 4 vCPUs (AMD EPYC).", "Our DFT code, HSE06 single point with band energies (16 atoms, 36 k-points, bands at 3 k-points): 84 s on 16 vCPUs (AMD EPYC).", "Our DFT code, r²SCAN single point with band energies (16 atoms, 64 k-points, bands at 4 k-points): 11 s on 4 vCPUs (AMD EPYC).", "Our DFT code, r²SCAN DFPT Γ-point phonons, permittivity and Born charges with their ground state (16 atoms, 54 k-points, further k-points of its own for the field's response): 63 s on 16 vCPUs (AMD EPYC).", "pydefect, finite-size charge corrections, 15 runs: 2 to 4 s each on 4 vCPUs, summing to 38 s.", "Its runs, timed or not, include those on the perfect crystal, and the semilocal search for the defect's structures."]}}